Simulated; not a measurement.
{"material": "amorphous SiO₂/largely crystalline HfO₂ with an oxide layer of 75% Sn and 25% Sr", "family": "dipole layers between amorphous silica and largely crystalline hafnia", "design": {"dopant": "Sr", "codopant": "Sn", "share": 75}, "added_cations_1e14_per_cm2": {"Sn": 5.44, "Sr": 1.81}, "method": "Learned potentials made this structure. NEP89 quenched the two films, and PET-MAD relaxed them, and then, with every mass set to 25 u, melted the middle of the stack at 5000 K, held it at 3200 K for 4.5 ps, cooled it to 1400 K in 9 ps and then to 100 K, and relaxed it. r²SCAN at 500 eV (PAW, Γ point, dipole correction) then relaxed it for up to 12 steps, towards 0.12 eV/Å. Atoms tagged 0 stayed where the potentials put them, and those tagged 2 moved as one body. The undoped stacks' and crystalline oxides' values were calculated beforehand in the DFT code, with the same PAW files. A threshold shift is the vacuum step of a blank, which is the same stack with a layer of HfO₂, less this stack's.", "check_against_measurements": "This method missed its check: for six elements, differences between mean shifts were 0.32 V off, where 0.25 was allowed and predicting no change gives 0.44. That supports a large change's direction, and not its size. The other quantities are unchecked. No measured shift was compared for Sn. Measured with Sr alone, in other stacks: the most negative of five caps of unknown dose (Kirsch et al., Applied Physics Letters, 2008), whose shifts were 0.25 to 0.6 V in size (Sivasubramani et al., VLSI Symposium 2007).", "limits": "There is no silicon channel, gate metal or fixed charge, and the layer was put at the interface by hand. The potentials have no explicit long-range electrostatics. PET-MAD's energies favour large dipoles more than r²SCAN's do, so it probably exaggerates differences between layers. The slab's free faces can set its gap. The melt's height is fixed by an assumed volume for each oxide, which the added thickness mostly repeats.", "note": "This is one small glass. Its step scatters from glass to glass by 0.6 to 1.2 V, depending on the layer, so only the mean of many is a prediction. A state's shares are as the DFT code divides it among the atoms, and another division would give other shares.", "zero_of_the_shifts": "The blank only adds HfO₂ to HfO₂, which should shift nothing, yet its vacuum step lies 0.26 ± 0.05 V from that of the stack with no layer, for an unknown cause. So the zero of these shifts is unsure by about that much, and those from the blank were mostly more negative than the measured ones.", "threshold_shift_of_all_cells_V": {"mean": -0.288, "standard_error": 0.073, "cells": 123, "mean_from_the_stack_with_no_layer": -0.022}, "r2SCAN": {"vacuum_step_hafnia_less_silica_eV": -2.008, "slab_gap_eV": 2.478, "highest_filled_state_shares": {"O": 0.95, "Si": 0.03, "Hf": 0.0, "Sr": 0.02, "Sn": 0.0}, "lowest_empty_state_shares": {"O": 0.6, "Si": 0.02, "Hf": 0.03, "Sr": 0.01, "Sn": 0.34}, "threshold_shift_V": 0.778, "largest_force_left_eV_per_angstrom": 0.12, "dopants": {"Sn": {"effective_coordination_number": 4.39, "oxygen_bond_angstrom": 1.979, "share_of_its_oxygens_on_Si": 0.52, "share_of_its_oxygens_on_Hf": 0.29}, "Sr": {"effective_coordination_number": 4.74, "oxygen_bond_angstrom": 2.444, "share_of_its_oxygens_on_Si": 0.45, "share_of_its_oxygens_on_Hf": 0.73}}, "Si_O_Si_bridges": 39, "oxygens_on_one_Si": 18, "O_O_bonds": 0}, "structure_from_the_learned_potentials": {"cell_angstrom": [10.5, 10.5, 29.0], "elements": "O Si O O Si Si O O O O O Si O Si O Si O O Si O O O O Si Si O Si O Si O Si O O O Si Si O O Si O O O Si O Si O Si Si Si O O O Si Si O O O Si O O O O O O O Si O O O O O O O O O Hf Hf O O O O O O O O Hf O O O O O O O Hf O O O O O O Hf Hf O O O O Hf O Hf Hf O O O Hf Hf O O O O Hf O O O Hf O Hf O O O Hf Hf Hf O Hf O Hf O Hf Hf Hf Hf O O Hf O O O O Sr O O Sn O Sr O O O Sn Sn Sn Sn O Sn O O O", "tags": "1000001100100110001011011011110010101011100100010011000011100010000010102122111222221221122212122111122111111221111212211121222222222211112211111111111111111111111111", "positions_angstrom": [[8.467, 9.251, 9.477], [5.124, 1.172, 6.109], [5.323, 3.706, 8.447], [8.865, 1.651, 5.812], [7.66, 2.62, 6.331], [10.136, 1.412, 6.782], [2.81, 3.341, 17.612], [7.705, 8.694, 11.727], [8.237, 4.099, 6.079], [4.528, 6.225, 8.453], [2.042, 5.994, 11.664], [8.641, 9.618, 7.939], [7.549, 8.554, 5.088], [4.28, 8.887, 13.941], [3.511, 1.151, 10.04], [0.167, 6.698, 8.473], [8.772, 8.165, 7.237], [3.753, 8.69, 8.914], [3.033, 10.166, 9.326], [9.89, 0.076, 7.661], [9.863, 4.307, 10.02], [7.582, 1.311, 12.47], [0.75, 8.021, 7.677], [0.68, 6.781, 11.561], [1.933, 9.375, 12.035], [2.434, 0.303, 7.973], [7.552, 8.142, 10.253], [0.824, 8.246, 12.269], [2.674, 2.546, 10.374], [3.263, 3.946, 9.73], [5.025, 7.752, 8.498], [9.002, 6.321, 5.269], [6.35, 1.816, 10.162], [10.246, 2.674, 7.811], [3.316, 9.543, 16.478], [6.013, 2.256, 8.644], [1.395, 0.143, 12.879], [3.163, 4.462, 7.05], [10.155, 2.828, 9.479], [2.68, 2.824, 12.026], [7.841, 6.564, 10.079], [3.552, 1.296, 5.729], [1.809, 5.321, 6.748], [3.421, 8.94, 12.558], [9.44, 5.14, 6.297], [1.423, 5.681, 8.301], [2.34, 0.419, 6.363], [2.425, 3.808, 16.062], [8.935, 7.883, 5.629], [7.305, 10.165, 7.215], [1.983, 9.668, 10.447], [3.156, 0.167, 17.665], [4.047, 4.688, 8.442], [1.264, 8.144, 6.128], [5.156, 1.198, 7.747], [0.493, 4.634, 6.027], [6.06, 8.206, 9.631], [7.647, 2.179, 11.103], [2.593, 2.726, 14.87], [9.471, 5.82, 7.775], [0.996, 1.225, 5.957], [10.416, 8.448, 5.224], [9.959, 6.071, 12.41], [2.024, 6.709, 5.881], [6.22, 2.295, 5.619], [6.49, 9.203, 6.166], [7.465, 2.416, 7.935], [5.609, 8.139, 7.022], [0.053, 7.043, 10.043], [2.268, 9.375, 5.841], [1.123, 2.308, 9.976], [5.518, 10.246, 5.432], [4.414, 4.99, 23.862], [0.247, 4.989, 20.246], [6.898, 10.239, 22.095], [8.373, 3.24, 23.482], [4.286, 3.188, 19.786], [8.385, 8.629, 19.546], [0.374, 3.24, 18.486], [1.648, 3.236, 22.096], [4.416, 8.488, 23.859], [6.895, 3.241, 22.099], [9.621, 3.248, 21.894], [4.416, 1.489, 23.859], [3.02, 4.863, 19.907], [5.783, 4.99, 22.389], [4.374, 10.242, 21.902], [8.039, 1.642, 16.002], [9.022, 1.904, 10.253], [1.648, 6.736, 22.098], [1.974, 1.484, 23.909], [9.668, 1.492, 23.848], [0.546, 1.632, 16.563], [0.535, 4.987, 22.381], [3.052, 8.61, 19.616], [7.228, 8.491, 23.91], [1.973, 4.984, 23.911], [0.282, 1.481, 20.243], [5.452, 8.528, 20.222], [5.53, 1.524, 20.317], [1.491, 1.424, 18.35], [0.538, 8.486, 22.379], [4.37, 6.742, 21.904], [5.549, 4.992, 20.232], [0.322, 6.663, 18.342], [3.337, 5.035, 15.538], [9.571, 10.166, 19.86], [8.36, 3.522, 17.864], [6.834, 5.027, 18.521], [0.538, 1.486, 22.378], [7.229, 1.489, 23.909], [5.44, 6.557, 18.257], [0.297, 8.413, 20.28], [1.479, 8.311, 18.435], [1.508, 4.974, 18.585], [1.974, 8.488, 23.91], [5.924, 0.143, 18.151], [6.897, 6.739, 22.1], [1.651, 10.237, 22.093], [4.193, 6.831, 19.792], [8.803, 4.224, 15.027], [10.192, 2.273, 14.019], [9.667, 4.992, 23.855], [9.402, 3.238, 19.82], [9.668, 8.488, 23.85], [8.374, 6.738, 23.483], [4.368, 3.245, 21.904], [9.621, 6.74, 21.894], [7.226, 4.989, 23.912], [3.119, 3.235, 23.488], [8.374, 10.238, 23.48], [5.786, 1.489, 22.388], [9.624, 10.24, 21.894], [3.121, 10.236, 23.486], [2.885, 6.521, 17.999], [7.037, 1.736, 17.848], [3.068, 1.564, 19.722], [9.302, 6.747, 19.73], [3.12, 6.736, 23.488], [5.786, 8.49, 22.387], [4.483, 10.333, 19.624], [8.376, 1.338, 19.296], [8.155, 6.434, 18.084], [4.343, 6.543, 16.433], [3.569, 9.999, 14.942], [7.206, 6.235, 13.137], [5.81, 9.326, 13.794], [0.463, 10.127, 18.394], [6.964, 8.486, 17.597], [4.232, 7.33, 14.501], [8.205, 4.895, 20.073], [8.607, 5.263, 11.277], [6.049, 5.312, 16.246], [3.682, 5.281, 12.953], [1.969, 8.651, 16.544], [5.719, 3.203, 18.246], [4.561, 8.558, 16.862], [1.552, 1.952, 13.428], [7.554, 5.661, 15.02], [7.507, 8.34, 13.594], [8.594, 1.068, 14.111], [0.935, 4.474, 16.32], [9.807, 3.141, 16.323], [7.448, 3.732, 11.572], [8.798, 9.69, 14.294], [7.707, 7.568, 15.444]]}, "structure_after_r2SCAN": {"cell_angstrom": [10.5, 10.5, 29.0], "elements": "O Si O O Si Si O O O O O Si O Si O Si O O Si O O O O Si Si O Si O Si O Si O O O Si Si O O Si O O O Si O Si O Si Si Si O O O Si Si O O O Si O O O O O O O Si O O O O O O O O O Hf Hf O O O O O O O O Hf O O O O O O O Hf O O O O O O Hf Hf O O O O Hf O Hf Hf O O O Hf Hf O O O O Hf O O O Hf O Hf O O O Hf Hf Hf O Hf O Hf O Hf Hf Hf Hf O O Hf O O O O Sr O O Sn O Sr O O O Sn Sn Sn Sn O Sn O O O", "tags": "1000001100100110001011011011110010101011100100010011000011100010000010102122111222221221122212122111122111111221111212211121222222222211112211111111111111111111111111", "positions_angstrom": [[8.46, 9.213, 9.459], [5.124, 1.172, 6.109], [5.323, 3.706, 8.447], [8.865, 1.651, 5.812], [7.66, 2.62, 6.331], [10.136, 1.412, 6.782], [2.928, 3.082, 17.412], [7.905, 8.53, 11.665], [8.237, 4.099, 6.079], [4.528, 6.225, 8.453], [2.053, 5.865, 11.503], [8.641, 9.618, 7.939], [7.549, 8.554, 5.088], [4.368, 8.644, 13.693], [3.5, 1.094, 10.046], [0.167, 6.698, 8.473], [8.772, 8.165, 7.237], [3.753, 8.69, 8.914], [3.008, 10.134, 9.312], [9.89, 0.076, 7.661], [9.833, 4.258, 10.005], [7.599, 1.13, 12.374], [0.75, 8.021, 7.677], [0.692, 6.648, 11.512], [1.973, 9.206, 11.942], [2.434, 0.303, 7.973], [7.588, 8.045, 10.189], [0.892, 8.081, 12.26], [2.674, 2.499, 10.334], [3.278, 3.911, 9.728], [5.025, 7.752, 8.498], [9.002, 6.321, 5.269], [6.338, 1.777, 10.147], [10.246, 2.674, 7.811], [3.344, 9.244, 16.203], [6.013, 2.256, 8.644], [1.479, -0.068, 12.862], [3.163, 4.462, 7.05], [10.15, 2.792, 9.468], [2.71, 2.759, 11.984], [7.813, 6.456, 10.003], [3.552, 1.296, 5.729], [1.809, 5.321, 6.748], [3.505, 8.761, 12.32], [9.44, 5.14, 6.297], [1.423, 5.681, 8.301], [2.34, 0.419, 6.363], [2.57, 3.489, 15.843], [8.935, 7.883, 5.629], [7.305, 10.165, 7.215], [1.918, 9.61, 10.382], [3.175, -0.145, 17.4], [4.047, 4.688, 8.442], [1.264, 8.144, 6.128], [5.156, 1.198, 7.747], [0.493, 4.634, 6.027], [6.062, 8.16, 9.652], [7.666, 2.08, 11.061], [2.761, 2.267, 14.815], [9.471, 5.82, 7.775], [0.996, 1.225, 5.957], [10.416, 8.448, 5.224], [9.991, 5.933, 12.37], [2.024, 6.709, 5.881], [6.22, 2.295, 5.619], [6.49, 9.203, 6.166], [7.465, 2.416, 7.935], [5.609, 8.139, 7.022], [0.02, 7.023, 10.037], [2.268, 9.375, 5.841], [1.121, 2.278, 9.969], [5.518, 10.246, 5.432], [4.42, 4.663, 23.538], [0.256, 4.663, 19.926], [6.905, 9.912, 21.771], [8.38, 2.912, 23.158], [4.284, 2.876, 19.449], [8.403, 8.295, 19.275], [0.397, 2.926, 18.172], [1.655, 2.909, 21.772], [4.422, 8.161, 23.535], [6.902, 2.913, 21.775], [9.627, 2.921, 21.57], [4.423, 1.162, 23.535], [3.03, 4.583, 19.633], [5.79, 4.663, 22.065], [4.38, 9.914, 21.578], [8.112, 1.399, 15.726], [9.034, 1.82, 10.204], [1.655, 6.409, 21.774], [1.98, 1.157, 23.585], [9.675, 1.164, 23.524], [0.573, 1.308, 16.278], [0.541, 4.659, 22.057], [3.046, 8.277, 19.301], [7.234, 8.163, 23.586], [1.98, 4.657, 23.587], [0.294, 1.156, 19.921], [5.465, 8.212, 19.88], [5.533, 1.206, 19.988], [1.495, 1.072, 18.07], [0.544, 8.158, 22.055], [4.376, 6.414, 21.58], [5.56, 4.66, 19.919], [0.336, 6.333, 18.018], [3.431, 4.705, 15.223], [9.579, 9.837, 19.543], [8.386, 3.226, 17.591], [6.852, 4.696, 18.24], [0.545, 1.158, 22.054], [7.235, 1.161, 23.585], [5.453, 6.214, 17.952], [0.316, 8.086, 19.953], [1.489, 7.979, 18.098], [1.541, 4.666, 18.289], [1.98, 8.16, 23.586], [5.935, -0.143, 17.82], [6.904, 6.412, 21.776], [1.657, 9.91, 21.769], [4.195, 6.512, 19.474], [8.976, 4.045, 14.818], [10.259, 2.076, 13.78], [9.673, 4.664, 23.531], [9.413, 2.922, 19.509], [9.675, 8.161, 23.526], [8.381, 6.41, 23.159], [4.375, 2.917, 21.58], [9.628, 6.413, 21.57], [7.233, 4.662, 23.588], [3.126, 2.908, 23.164], [8.381, 9.91, 23.156], [5.792, 1.161, 22.064], [9.631, 9.913, 21.57], [3.127, 9.908, 23.161], [2.898, 6.208, 17.675], [7.059, 1.427, 17.523], [3.066, 1.249, 19.439], [9.326, 6.416, 19.419], [3.127, 6.408, 23.164], [5.793, 8.162, 22.063], [4.487, 10.026, 19.302], [8.403, 1.008, 18.965], [8.168, 6.108, 17.79], [4.385, 6.234, 16.125], [3.681, 9.745, 14.71], [7.301, 6.016, 12.967], [5.905, 9.062, 13.588], [0.478, 9.797, 18.083], [6.93, 8.174, 17.402], [4.293, 7.078, 14.225], [8.216, 4.577, 19.797], [8.576, 5.19, 11.257], [6.091, 4.99, 15.936], [3.794, 5.09, 12.611], [1.987, 8.374, 16.218], [5.754, 2.887, 17.939], [4.558, 8.238, 16.63], [1.653, 1.746, 13.324], [7.655, 5.396, 14.838], [7.62, 8.108, 13.486], [8.736, 0.783, 13.895], [1.067, 4.136, 16.06], [9.883, 2.861, 16.08], [7.482, 3.606, 11.592], [8.916, 9.427, 14.226], [7.762, 7.292, 15.293]]}, "run_times": ["melt and quench of 2 cells with the learned potential PET-MAD, 64 runs (166 atoms): 2,169 to 5,450 s each on 4 vCPUs (AMD EPYC, Intel Xeon).", "r²SCAN relaxation, 127 runs (166 atoms): 110 to 1,096 s each on 16 vCPUs (AMD EPYC, Intel Xeon).", "HSE06 single point, 4 runs (166 atoms): 696 to 1,161 s each on 16 vCPUs (Intel Xeon)."]}